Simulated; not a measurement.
{"material": "amorphous TiO₂", "defect": "interstitial B", "method": "These results are calculated by density functional theory, in the hybrid HSE06 unless a key names another functional. The film is modelled by 6 periodic cells, with no surface, which were chosen from 8 for a low energy and a wide gap. First the learned potential PET-MAD-S 1.6 quenched them from the melt at about 50 K/ps, with springs to keep hot anions from pairing. r²SCAN then aged each by keeping whichever of over 100 local disturbances lowered it, and r²SCAN+rVV10 relaxed it to zero stress. Plain r²SCAN then relaxed its atoms once more. Each site is a random hollow of a cell. The film only relaxes about the defect, and isn't melted or annealed with it, so an impurity that was there during growth may be bonded otherwise. The search can move the defect by a bond or more, and to another place at each charge. Our plane-wave PAW DFT code relaxed each charge at fixed volume and spin, first in r²SCAN (500 eV) from distorted starts and from the neighbouring charges' structures, and then in HSE06 (450 eV) from the best of those, at Γ. Spin–orbit coupling and zero-point motion are left out. Charged cells have Kumagai and Oba's correction, and vertical levels that of Gake et al., both in our own code, with the film's dielectric constants from perturbation theory in r²SCAN, at Γ in one to three of its cells.", "known_error": "In our tests, mostly on vacancies, H and main-group guests in oxides and nitrides, a site's thermodynamic level in HSE06 moved by 0.05 eV in VASP at the same structures (root mean square), by 0.2 in a cell four times as large, and by 0.2 with 60% more starts, which moved a mean of six sites by 0.1. Most hardly moved, and a few by 1 eV or more. Those starts moved HSE06's vertical levels by 0.4 eV, and formation energies in both HSE06 and r²SCAN by 0.2, apart from two sites in Si₃N₄. Where we compared them, HSE06's gaps of such cells lay from about 1.5 eV under measured ones (SiO₂ and AlN) to about 1 over (Nb₂O₅), so whether a level near an edge is in a real film's gap isn't settled.", "check_against_measurements": "In HSE06, eleven vertical levels in amorphous oxides were 0.9 eV from measured absorption, photoemission and detrapping energies (root mean square), which misses our bar of 0.6, though an absorption also has the attraction that these leave out. The error in a change was 1.2 eV, against 2.1 for predicting none. HSE06's thermodynamic levels in two silicate glasses failed against redox potentials in melts: under 80% of pairs were in order, and changes were worse than predicting none. A melt compensates each charge and these cells don't, and the errors follow the defect's charge, by about 1 eV for each unit.", "definitions": "A level is the Fermi level at which two relaxed charges are equal in energy, whatever barrier lies between them. A vertical level keeps the atoms of its first charge, and has no attraction between electron and hole. Each method's edges are its own highest filled and lowest empty levels of the same cell with nothing added. They can be tail states, and they and the film's own traps can lie on the miscoordinated atoms that a fast quench leaves. U is the level at which a charge gains an electron less that at which it loses one. It is given only at sites where every carrier is on or beside the defect, and the spin on the B changes in both steps with no bond between anions made or broken, so its mean needn't be the difference of the mean levels. A carrier counts as spread if under about half of it lies in a sphere of 15 atoms' volume. So small a cell can't hold a shallow, hydrogen-like state. A state with no unpaired electron is spin-restricted. Each method has its own state of each charge, which is the lowest that it found, except that one with a spread carrier has to be 0.7 eV lower to count, and one with a carrier trapped elsewhere 0.5 eV. Charges that weren't tried can be lower, as the film itself can trap further carriers. A bond is any contact within 0.45 Å of the covalent radii's sum that no third atom bridges at over 80°. Formation energies have the Fermi level at the method's own valence edge, and exchange atoms with α-rhombohedral B. They leave out what the glass itself gained, where undoing the defect shows a gain. If the B held all the change, its formal valence would be the charge. An atom's spin or share is that in its Voronoi cell.", "charges_tried": ["+3", "+2", "+1"], "site": "3 of 6", "place_angstrom": [6.55, 5.51, 0.52], "the_host_cells_atoms_by_number_of_bonds_in_r2scan": {"O": {"2": 15, "3": 51, "4": 6}, "Ti": {"5": 11, "6": 23, "7": 2}}, "structure_before_relaxing_made_from_the_r2scan_host": {"lattice_angstrom": [[10.487, 0.106, 0.014], [0.114, 10.981, 0.241], [0.017, 0.239, 10.713]], "positions_angstrom": {"O1": [6.76, 10.45, 10.22], "O2": [5.53, 4.83, 2.28], "O3": [4.77, 5.55, 10.15], "O4": [4.25, 8.07, 8.54], "O5": [6.57, 1.28, 1.33], "O6": [2.35, 3.66, 6.35], "O7": [2.44, 10.53, 4.53], "O8": [7.01, 5.62, 9.1], "O9": [0.89, 9.74, 0.11], "O10": [2.96, 9.18, 2.09], "O11": [5.14, 6.14, 7.32], "O12": [2.54, 11.28, 7.85], "O13": [1.26, 11.02, 2.43], "O14": [10.51, 5.24, 1.99], "O15": [5.25, 8.4, 5.93], "O16": [8.03, 5.24, 6.68], "O17": [10.33, 3.77, 10.89], "O18": [1.51, 1.32, -0.18], "O19": [10.34, 4.93, 7.31], "O20": [3.52, 6.74, 1.22], "O21": [10.3, 7.32, 6.8], "O22": [0.78, 2.41, 7.95], "O23": [7.03, 9.34, 4.1], "O24": [3.74, 6.77, 4.85], "O25": [6.07, 3.58, 7.82], "O26": [4.7, 3.18, 0.64], "O27": [0.74, 2.7, 3.22], "O28": [9.84, 6.08, 9.46], "O29": [2.83, 9.12, 6.83], "O30": [0.33, 7.08, 0.6], "O31": [8.21, 10.33, 1.95], "O32": [8.21, 3.77, 2.57], "O33": [4.35, 1.87, 6.59], "O34": [9.52, 1.55, 1.7], "O35": [2.28, 6.34, 6.64], "O36": [9.49, 0.78, 10.05], "O37": [1.32, 7.17, 3.48], "O38": [3.7, 0.89, 0.93], "O39": [1.83, 5.41, 9.43], "O40": [3.73, 10.24, 10.18], "O41": [3.15, 4.97, 3.31], "O42": [10.23, 10.97, 6.58], "O43": [1.46, 1.49, 5.5], "O44": [0.58, 9.13, 5.17], "O45": [6.75, 1.93, 5.93], "O46": [3.51, 2.12, 3.72], "O47": [2.32, 4.02, 0.86], "O48": [6.95, 8.31, 8.52], "O49": [8.75, 9.08, 10.48], "O50": [0.47, 4.95, 4.96], "O51": [6.54, 6.06, 4.81], "O52": [5.69, 9.83, 1.75], "O53": [7.14, 3.56, 0.11], "O54": [5.52, 7.39, 3.0], "O55": [8.14, 7.61, 2.1], "O56": [1.34, 7.93, 8.83], "O57": [5.59, 1.83, 9.49], "O58": [9.43, 2.62, 5.8], "O59": [5.1, 4.12, 5.14], "O60": [5.49, 11.17, 4.68], "O61": [5.88, 7.73, 0.26], "O62": [5.42, 10.62, 7.65], "O63": [3.34, 3.02, 9.01], "O64": [6.24, 2.22, 3.41], "O65": [7.73, 0.83, 7.91], "O66": [9.6, 9.26, 8.29], "O67": [8.37, 7.79, 5.57], "O68": [8.86, 3.25, 8.81], "O69": [8.22, 0.63, 4.18], "O70": [10.38, 9.05, 2.5], "O71": [9.11, 6.4, 3.88], "O72": [7.87, 10.01, 6.6], "Ti73": [10.1, 7.09, 2.41], "Ti74": [6.88, 0.27, 3.06], "Ti75": [0.61, 5.41, 10.81], "Ti76": [2.98, 2.71, 10.76], "Ti77": [8.49, 1.1, 5.98], "Ti78": [5.48, 0.38, 0.22], "Ti79": [4.95, 5.67, 3.89], "Ti80": [7.42, 7.51, 3.91], "Ti81": [9.43, 6.11, 5.74], "Ti82": [3.8, 7.49, 6.71], "Ti83": [4.58, 8.16, 1.65], "Ti84": [1.9, 1.37, 3.67], "Ti85": [1.07, 6.27, 8.04], "Ti86": [3.83, 9.94, 8.34], "Ti87": [7.85, 9.9, 8.75], "Ti88": [0.51, 3.39, 6.18], "Ti89": [2.47, 10.56, 0.81], "Ti90": [1.44, 9.22, 3.44], "Ti91": [6.04, 1.59, 7.64], "Ti92": [1.59, 10.61, 6.23], "Ti93": [5.01, 2.14, 4.78], "Ti94": [0.11, 8.61, 9.93], "Ti95": [6.15, 4.94, 6.49], "Ti96": [5.8, 7.1, 9.22], "Ti97": [2.7, 2.28, 7.46], "Ti98": [3.92, 4.97, 1.14], "Ti99": [9.79, -0.08, 1.13], "Ti100": [6.17, 9.84, 5.77], "Ti101": [9.58, 9.05, 6.4], "Ti102": [9.91, 3.35, 2.09], "Ti103": [5.78, 3.96, 9.72], "Ti104": [6.61, 3.27, 1.87], "Ti105": [2.11, 5.84, 4.5], "Ti106": [8.69, 4.97, 8.52], "Ti107": [7.34, 8.94, 0.95], "Ti108": [10.29, 2.3, 9.58], "B109": [6.55, 5.51, 0.52]}}, "gap_in_hse06_ev": 4.27, "gap_in_r2scan_ev": 3.01, "levels": [{"charges": "+3/+2", "above_valence_edge_in_hse06_ev": 3.35, "below_conduction_edge_in_hse06_ev": 0.92, "above_valence_edge_in_r2scan_ev": 2.64, "notes_on_hse06": ["Here the spin changes on the atoms beside the B, and hardly on the B itself."]}, {"charges": "+2/+1", "above_valence_edge_in_hse06_ev": 3.55, "below_conduction_edge_in_hse06_ev": 0.72, "above_valence_edge_in_r2scan_ev": 2.89, "notes_on_hse06": ["Here a carrier lies mainly on the film's atoms beyond the defect's first neighbours at charge +1, in a trap that the film has anyway or that the defect made."]}], "vertical_levels": [{"from_charge": "+2", "to_charge": "+3", "above_valence_edge_in_hse06_ev": 2.31, "below_conduction_edge_in_hse06_ev": 1.96}], "states_in_hse06": [{"charge": "+3", "unpaired_electrons": 0, "lowest_of_the_charges_tried_at_fermi_levels": "below 3.35 eV", "formation_energy_in_r2scan_ev": -8.58, "correction_included_in_hse06_ev": 0.51, "bonds_of_the_added_B": "O at 1.35, O at 1.36, O at 1.37 Å", "unpaired_electrons_tried_in_either_method": [0], "starts": {"HSE06": 1, "r²SCAN": 6}, "largest_force_ev_per_angstrom": 0.021, "relaxed_positions_of_atoms_that_moved_over_0.15_angstrom": {"O2": [5.45, 4.65, 2.4], "O3": [5.37, 5.48, 9.91], "O5": [6.36, 1.24, 1.31], "O7": [2.38, 10.54, 4.38], "O8": [7.61, 5.93, 9.59], "O10": [2.96, 9.02, 1.98], "O11": [5.44, 6.23, 7.36], "O13": [1.18, 10.92, 2.26], "O14": [10.34, 5.21, 1.91], "O15": [5.42, 8.36, 5.87], "O16": [8.12, 5.28, 6.98], "O17": [10.15, 4.12, 10.48], "O18": [1.42, 1.27, -0.42], "O19": [10.49, 4.94, 7.5], "O20": [3.65, 6.44, 1.22], "O26": [4.43, 3.21, 0.68], "O27": [0.58, 2.52, 2.93], "O28": [10.16, 6.5, 9.4], "O29": [2.97, 9.14, 6.68], "O30": [0.56, 7.08, 0.73], "O32": [8.17, 3.49, 2.25], "O34": [9.7, 1.62, 0.86], "O36": [9.39, 0.48, 9.69], "O38": [3.52, 0.85, 0.96], "O39": [2.03, 5.52, 9.49], "O41": [3.1, 4.89, 3.43], "O43": [1.34, 1.47, 5.34], "O47": [2.04, 3.9, 0.97], "O48": [7.09, 8.54, 8.6], "O49": [8.91, 9.17, 10.66], "O53": [6.84, 3.64, -0.08], "O56": [1.54, 8.07, 8.8], "O57": [5.45, 1.69, 9.47], "O68": [8.81, 3.16, 8.71], "Ti75": [0.75, 5.55, 10.82], "Ti76": [2.72, 2.6, 10.86], "Ti78": [5.33, 0.17, 0.23], "Ti79": [5.07, 5.59, 4.01], "Ti82": [3.93, 7.56, 6.64], "Ti83": [4.64, 7.97, 1.65], "Ti85": [1.26, 6.37, 8.11], "Ti87": [8.14, 10.18, 8.91], "Ti89": [2.44, 10.36, 0.8], "Ti94": [0.16, 8.38, 9.87], "Ti95": [6.31, 4.95, 6.56], "Ti96": [5.95, 7.37, 9.11], "Ti98": [3.64, 4.74, 1.66], "Ti99": [9.8, -0.27, 0.89], "Ti102": [9.89, 3.33, 1.78], "Ti103": [5.11, 3.53, 9.56], "Ti104": [6.47, 3.12, 1.85], "Ti105": [2.09, 5.87, 4.66], "Ti106": [9.06, 4.89, 8.76], "Ti108": [10.1, 2.14, 9.61], "B109": [6.66, 4.9, -0.55]}}, {"charge": "+2", "unpaired_electrons": 1, "carriers": "on or beside the defect", "lowest_of_the_charges_tried_at_fermi_levels": "above 3.35 eV and below 3.55 eV", "formation_energy_in_r2scan_ev": -5.94, "correction_included_in_hse06_ev": 0.28, "bonds_of_the_added_B": "O at 1.35, O at 1.36, O at 1.37 Å", "atoms_with_most_spin": [{"atom": "Ti103", "spin": 0.71, "from_the_added_atom_angstrom": 2.3, "bonds": "O at 1.92, O at 1.99, O at 2.00, O at 2.01, O at 2.04, O at 2.13 Å"}], "unpaired_electrons_tried_in_either_method": [1], "starts": {"HSE06": 2, "r²SCAN": 10}, "largest_force_ev_per_angstrom": 0.025, "relaxed_positions_of_atoms_that_moved_over_0.15_angstrom": {"O2": [5.49, 4.7, 2.44], "O3": [5.36, 5.53, 9.99], "O5": [6.4, 1.27, 1.3], "O7": [2.4, 10.54, 4.38], "O8": [7.59, 5.95, 9.55], "O10": [2.96, 9.05, 1.99], "O11": [5.42, 6.22, 7.38], "O13": [1.17, 10.93, 2.29], "O14": [10.35, 5.23, 1.91], "O15": [5.42, 8.37, 5.88], "O16": [8.14, 5.29, 6.97], "O17": [10.18, 4.13, 10.49], "O18": [1.44, 1.26, -0.36], "O19": [10.5, 4.94, 7.52], "O20": [3.66, 6.48, 1.27], "O26": [4.45, 3.21, 0.8], "O27": [0.61, 2.55, 2.91], "O28": [10.16, 6.5, 9.41], "O29": [2.97, 9.13, 6.68], "O30": [0.57, 7.1, 0.73], "O32": [8.19, 3.51, 2.31], "O34": [9.69, 1.63, 0.88], "O36": [9.41, 0.5, 9.69], "O39": [2.05, 5.58, 9.49], "O41": [3.1, 4.89, 3.45], "O43": [1.31, 1.46, 5.31], "O47": [2.08, 3.96, 0.93], "O48": [7.07, 8.55, 8.61], "O49": [8.9, 9.18, 10.65], "O50": [0.48, 4.98, 5.11], "O51": [6.68, 6.01, 4.86], "O53": [6.89, 3.7, -0.02], "O56": [1.52, 8.1, 8.79], "O57": [5.4, 1.66, 9.45], "Ti75": [0.77, 5.56, 10.82], "Ti76": [2.78, 2.65, 10.82], "Ti78": [5.35, 0.23, 0.24], "Ti79": [5.1, 5.61, 4.04], "Ti82": [3.94, 7.55, 6.64], "Ti83": [4.64, 8.01, 1.67], "Ti85": [1.25, 6.39, 8.11], "Ti87": [8.12, 10.19, 8.9], "Ti88": [0.45, 3.37, 6.33], "Ti89": [2.45, 10.4, 0.76], "Ti94": [0.15, 8.4, 9.88], "Ti95": [6.31, 4.92, 6.59], "Ti96": [5.93, 7.37, 9.12], "Ti98": [3.65, 4.76, 1.69], "Ti99": [9.81, -0.26, 0.9], "Ti102": [9.89, 3.35, 1.78], "Ti103": [5.11, 3.54, 9.63], "Ti104": [6.49, 3.17, 1.86], "Ti105": [2.09, 5.88, 4.67], "Ti106": [9.05, 4.9, 8.76], "Ti108": [10.13, 2.14, 9.62], "B109": [6.66, 4.94, -0.53]}}, {"charge": "+1", "unpaired_electrons": 2, "carriers": "some trapped elsewhere in the film", "lowest_of_the_charges_tried_at_fermi_levels": "above 3.55 eV", "formation_energy_in_r2scan_ev": -3.05, "correction_included_in_hse06_ev": 0.14, "bonds_of_the_added_B": "O at 1.35, O at 1.36, O at 1.37 Å", "atoms_with_most_spin": [{"atom": "Ti103", "spin": 0.85, "from_the_added_atom_angstrom": 2.3, "bonds": "O at 1.92, O at 1.99, O at 2.01, O at 2.07, O at 2.08, O at 2.09 Å"}, {"atom": "Ti79", "spin": 0.61, "from_the_added_atom_angstrom": 4.9, "bonds": "O at 1.88, O at 1.91, O at 1.98, O at 2.00, O at 2.08, O at 2.21 Å"}, {"atom": "Ti95", "spin": 0.16, "from_the_added_atom_angstrom": 3.8, "bonds": "O at 1.78, O at 1.91, O at 1.96, O at 1.97, O at 2.00 Å"}], "other_minima": [{"uncorrected_energy_over_this_in_hse06_ev": 0.42, "unpaired_electrons": 0}], "unpaired_electrons_tried_in_either_method": [0, 2], "starts": {"HSE06": 2, "r²SCAN": 16}, "largest_force_ev_per_angstrom": 0.04, "relaxed_positions_of_atoms_that_moved_over_0.15_angstrom": {"O2": [5.49, 4.63, 2.47], "O3": [5.4, 5.63, 10.02], "O5": [6.4, 1.27, 1.26], "O8": [7.63, 6.0, 9.55], "O10": [2.96, 9.06, 2.0], "O11": [5.38, 6.24, 7.38], "O13": [1.18, 10.93, 2.29], "O14": [10.34, 5.23, 1.91], "O15": [5.41, 8.37, 5.89], "O16": [8.14, 5.29, 6.98], "O17": [10.2, 4.1, 10.52], "O18": [1.45, 1.28, -0.35], "O19": [10.51, 4.93, 7.53], "O20": [3.68, 6.48, 1.27], "O26": [4.47, 3.24, 0.72], "O27": [0.6, 2.54, 2.92], "O28": [10.17, 6.48, 9.42], "O29": [2.96, 9.14, 6.7], "O30": [0.58, 7.09, 0.72], "O32": [8.2, 3.49, 2.34], "O34": [9.69, 1.62, 0.88], "O36": [9.42, 0.5, 9.69], "O39": [2.05, 5.55, 9.5], "O41": [3.07, 4.91, 3.47], "O43": [1.32, 1.47, 5.32], "O47": [2.1, 3.95, 0.98], "O48": [7.07, 8.57, 8.6], "O49": [8.92, 9.18, 10.66], "O50": [0.48, 4.96, 5.12], "O51": [6.75, 6.01, 4.86], "O53": [6.91, 3.78, 0.01], "O56": [1.53, 8.07, 8.79], "O57": [5.35, 1.6, 9.4], "O59": [5.2, 4.03, 5.22], "Ti75": [0.78, 5.54, 10.83], "Ti76": [2.78, 2.65, 10.85], "Ti78": [5.35, 0.25, 0.2], "Ti79": [5.04, 5.68, 4.09], "Ti82": [3.93, 7.54, 6.64], "Ti83": [4.65, 8.03, 1.68], "Ti85": [1.26, 6.36, 8.12], "Ti87": [8.13, 10.18, 8.89], "Ti88": [0.47, 3.35, 6.33], "Ti89": [2.46, 10.41, 0.77], "Ti94": [0.17, 8.39, 9.88], "Ti96": [5.92, 7.38, 9.11], "Ti98": [3.7, 4.77, 1.71], "Ti99": [9.8, -0.27, 0.89], "Ti102": [9.89, 3.34, 1.79], "Ti103": [5.22, 3.6, 9.59], "Ti104": [6.49, 3.17, 1.86], "Ti105": [2.06, 5.9, 4.66], "Ti106": [9.04, 4.91, 8.73], "Ti108": [10.13, 2.15, 9.63], "B109": [6.69, 5.01, -0.5]}}]}